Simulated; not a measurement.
{"property": "capture of carriers at a defect's level", "host": "monoclinic HfO₂", "formula": "HfO2", "space_group": "P2_1/c", "defect": "P on a site of O", "symbol": "P_O", "level": "(+4/+3)", "lies_on": "site 1 of O's 2 kinds (4 Hf at a mean 2.20 Å in the crystal)", "series": ["Capture at the levels of P_O in monoclinic HfO₂", "Capture at the (+4/+3) level of P_O in monoclinic HfO₂, alone and with a neighbouring defect", "Capture at the (+4/+3) level of defects on a site of O in monoclinic HfO₂", "Capture at the (+4/+3) level of P on an anion's site, in several hosts"], "method": "Every value is calculated by DFT, and not measured, in our plane-wave PAW DFT code. Each is under its method's name: the screened hybrid HSE06; DD-r²SCAN, which is r²SCAN with a share of 1/ε∞ = 0.22 of unscreened exact exchange; the middle-range hybrid HISS; or plain r²SCAN, whose gap is too narrow. The cell has 144 sites, on r²SCAN's lattice, with one mean-value k-point and smooth cutoffs centred on 510 eV (HSE06 and HISS) and 540 eV (DD-r²SCAN and r²SCAN). Each charge's start came from a search of many sites, shapes and spins in r²SCAN and HSE06. HSE06 relaxed those starts. To find two states that a downhill path joins, one charge's structure is then given the other charge and relaxed. Each method relaxed both states at those spins, and followed each along the line through the minima, with closed shells kept unpolarised. Lower electronic states were searched for at both minima's structures, and not at the other points. The points take a looser SCF tolerance than the default, which moved a test's energy by under 0.2 meV. Where the carrier leaves its orbital on the defect, the difference of the two curves is extended as a straight line. Levels have Kumagai and Oba's correction (Phys. Rev. B 89, 195205), and count from that method's own band edges. The ions beyond the cell are added, as a second vibration that a point charge displaces, to the relaxation energies, Huang–Rhys factors, light, barriers and cross-sections. Cross-sections follow Alkauskas, Yan and Van de Walle (Phys. Rev. B 90, 075202), on each method's anharmonic curves. All take HSE06's electron–phonon coupling with the bands within 26 meV of the edge, uncorrected for the cell's charge, and a point charge's Sommerfeld factor at HSE06's harmonic mean mass. That analysis is by our own code. There is no spin–orbit coupling, dispersion term, vibrational entropy or narrowing of the gap by vibrations.", "lab_check": {"result": "This kind missed most of the marks that were set before it was compared with measurements. Only its levels passed. The figures are HSE06's, mostly for Si, Ge and GaN, and no gate oxide or silicon nitride was checked.", "levels": "Passed in HSE06 and DD-r²SCAN, and missed in the other two. 55 of 57 were found, and missed by 0.13 eV on average (10% of the gap), and by up to 0.67. DD-r²SCAN's missed by 0.13, HISS's by 0.18 and r²SCAN's by 0.28. Differences within a host missed by 0.14 eV, which is 90% of their mean size, though those over 0.2 eV had the right sign in 93% of pairs. The only three in oxides (Ga₂O₃ and ZnO) were all about 0.4 eV too shallow (34 to 71% of their depth). HSE06's gaps of GaN and AlN are 8% too narrow, and the other hybrids' 5 to 16% too wide. Oxides' gaps may be further off.", "relaxation_energies": "Missed. 20 were too large by 0.17 eV on average (53% of the measured mean), as an offset and not a factor, and the other hybrids' were larger still. In GaN about 0.07 eV of that comes from how the measured ones are defined. Changes within a host were good to 28%, and those over 0.1 eV had the right sign in 96% of pairs. Ten phonon energies were 37% too low, largely as they leave out the ions beyond the cell.", "light": "Missed. All 16 energies were too low, by 0.45 eV on average (17%; DD-r²SCAN's missed by 12% and HISS's by 11%) and by up to 1.3 in ZnO, though changes over 0.2 eV within a host all had the right sign. Ten widths in GaN were within 11% on average, but their order was unreliable.", "cross_sections": "Missed badly. 30 of 44 got a value. The 16 that release under three times their relaxation energy were off by a median factor of 10, and by up to 10⁵. The other 14 were off by a median factor of about 6,000, and by up to 10¹⁰ or more, nearly all too low, as were all 7 at attractive centres.", "barriers": "Missed. The cross-sections' own had a value for only 11, which missed by 0.02 eV on average, or as much as their size. Of the 16 classical barriers on the curves, 8 were under 0.1 eV, and the rest were 0.12 to 2.3 eV. So a high barrier or a small cross-section here doesn't show that the real capture is slow."}, "known_error": "A random sample, of 69 levels of 25 defects, was repeated in HSE06 in a cell about twice as large, at one k-point. In gaps over 2 eV the levels moved by 0.3% of the gap on average, the relaxation energies by 1.5% of their mean and the barriers by 5% of theirs. In narrower gaps those were 1.3%, 7% and 27%, the last mostly in a few cases. Cross-sections typically moved under twofold, but at worst by over 10⁵ (in Ge). By the later, fuller set of those repeats, about one in nine distances between the minima, and one in seven Huang–Rhys factors, moved by 10% or more. Searching 26 crossings in all coordinates changed their barriers by about 20% of their mean, and lowered 5 by over 0.1 eV. In a small cell, VASP's HSE06 repeated 172 sums of the two relaxation energies to 0.3% of their mean in the wider gaps, and to 0.5% in the narrower. In one more it ended in another electronic state, and was 55% higher. A barrier that rests on an extended curve is rough. Searching 47 defects again, with three times the random moves, found a state that was over 0.1 eV lower at 5 of their 154 stable charges (3%), all in oxides.", "definitions": "Q is the mass-weighted distance along the straight line from the higher charge's minimum (x = 0) to the lower's (x = 1). A charge's relaxation energy is its energy at the other's structure above its own minimum. Its phonon energy is from the cell's curvature along Q about that minimum, and its Huang–Rhys factor counts the phonons in its relaxation. A barrier on the curves is the least classical energy at which the two states meet, with the carrier at its band's edge. Tunnelling or a crossing off the line can make a real activation energy far lower, and a repulsive centre's field adds to it. Marcus's is (released − λ)²/4λ, for the mean relaxation energy λ, where the two are within twofold. A capture is inverted if it releases more than the final charge's relaxation energy. Light's energies are vertical ones, between the level and that band's edge. They're given where they lie in the gap and both charges keep the carrier on the defect, and don't show that it glows. A width is at half height, for a Gaussian. It takes one vibration along the line for all those in the cell, and so is narrower than they would give wherever soft and stiff ones both take part. A cross-section is for direct capture by many phonons alone, into one final structure, and is the coefficient over √(3kT/m), with the density-of-states mass. It leaves out capture through excited or hydrogen-like states, other vibrations, Auger capture and light, so a real one can be far larger. The carrier is taken to be in its band, though many oxides trap holes by themselves. A host's atom between the sites, with an empty site beside it, has sometimes just swung aside by about 1 Å, with its bonds whole. A small v is a vacancy.", "notes_with_values_in_HSE06_unless_they_name_another_method": ["In this host HSE06 traps a hole with no defect, about 0.11 eV from its band's edge. So a defect binds one only by as much as its level is deeper than that.", "Some of these results are doubtful; see the notes after them."], "band_gap_eV": {"HSE06": 5.72, "DD-r²SCAN": 6.58, "HISS": 6.58, "r²SCAN": 4.59}, "level_above_valence_band_eV": {"HSE06": 1.71, "DD-r²SCAN": 2.19, "HISS": 2.24, "r²SCAN": 1.03}, "distance_between_the_minima_u½Å": {"HSE06": 2.51, "DD-r²SCAN": 2.54, "HISS": 2.57, "r²SCAN": 2.42}, "longest_move_of_an_atom_Å": {"HSE06": 0.12, "DD-r²SCAN": 0.12, "HISS": 0.12, "r²SCAN": 0.11}, "part_of_each_relaxation_energy_from_ions_beyond_the_cell_eV": 0.28, "states": [{"charge": 4, "net_spin_μB": 1, "structure_in_HSE06": "One Hf lies between the sites, with 6 O at 1.99 to 2.28 Å and 1 P at 2.64 Å. One P lies between the sites, with 2 O at 1.57 to 1.60 Å and 2 Hf at 2.64 to 2.77 Å. A 4-fold site of O is empty, 3.35 Å from the Hf and 1.63 Å from the P. A 7-fold site of Hf is empty, 1.51 Å from the Hf and 1.16 Å from the P. The two empty sites are 2.24 Å apart. Those two atoms are 2.64 Å apart.", "relaxation_energy_eV": {"HSE06": 0.95, "DD-r²SCAN": 0.98, "HISS": 1.03, "r²SCAN": 0.87}, "phonon_energy_meV": {"HSE06": 30, "DD-r²SCAN": 31, "HISS": 31, "r²SCAN": 30}, "Huang_Rhys_factor": {"HSE06": 25.0, "DD-r²SCAN": 26.0, "HISS": 27.0, "r²SCAN": 23.0}}, {"charge": 3, "net_spin_μB": 0, "structure_in_HSE06": "One Hf lies between the sites, with 6 O at 1.99 to 2.29 Å and 1 P at 2.55 Å. One P lies between the sites, with 2 O at 1.63 to 1.66 Å and 2 Hf at 2.55 to 2.65 Å. A 4-fold site of O is empty, 3.27 Å from the Hf and 1.52 Å from the P. A 7-fold site of Hf is empty, 1.42 Å from the Hf and 1.17 Å from the P. The two empty sites are 2.24 Å apart. Those two atoms are 2.55 Å apart.", "relaxation_energy_eV": {"HSE06": 0.96, "DD-r²SCAN": 1.0, "HISS": 1.05, "r²SCAN": 0.9}, "phonon_energy_meV": {"HSE06": 30, "DD-r²SCAN": 30, "HISS": 31, "r²SCAN": 30}, "Huang_Rhys_factor": {"HSE06": 26.0, "DD-r²SCAN": 27.0, "HISS": 28.0, "r²SCAN": 24.0}}], "electron_capture": {"reaction": "P_O(+4) + e⁻ → P_O(+3)", "centre": "attractive", "energy_released_eV": {"HSE06": 4.01, "DD-r²SCAN": 4.39, "HISS": 4.34, "r²SCAN": 3.55}, "barrier_on_the_curves_eV": {"HSE06": "over 2.5", "DD-r²SCAN": "over 2.5", "HISS": "over 2.5"}, "Marcus's_barrier_eV": {"HSE06": 2.44, "DD-r²SCAN": "over 2.5", "HISS": "over 2.5", "r²SCAN": 2.02}, "emitted_light_eV": {"HSE06": 3.04, "DD-r²SCAN": 3.39, "HISS": 3.3, "r²SCAN": 2.66}, "its_width_at_0_K_eV": {"HSE06": 0.49, "DD-r²SCAN": 0.5, "HISS": 0.51, "r²SCAN": 0.48}, "absorbed_light_that_frees_the_carrier_eV": {"HSE06": 4.95, "DD-r²SCAN": 5.37, "HISS": 5.37, "r²SCAN": 4.42}, "doubts_on_the_cross_section": "In HSE06 the capture releases over three times its relaxation energy, where one vibration gives far too little, and other routes usually take over. An attractive centre often captures much faster through its hydrogen-like states.", "direct_multiphonon_cross_section_at_300_K_cm²": {"HSE06": "under 1e-24", "DD-r²SCAN": "under 1e-24", "HISS": "under 1e-24", "r²SCAN": "under 1e-24"}, "in_HSE06": {"coupling_eV_per_u½Å": 0.001, "coupling_taken_at": "P_O(+3)", "Sommerfeld_factor_at_300_K": 42.0}}, "hole_capture": {"reaction": "P_O(+3) + h⁺ → P_O(+4)", "centre": "repulsive", "energy_released_eV": {"HSE06": 1.71, "DD-r²SCAN": 2.19, "HISS": 2.24, "r²SCAN": 1.03}, "barrier_on_the_curves_eV": {"r²SCAN": 0.01}, "Marcus's_barrier_eV": {"HSE06": 0.15, "DD-r²SCAN": 0.36, "HISS": 0.35, "r²SCAN": 0.01}, "emitted_light_eV": {"HSE06": 0.77, "DD-r²SCAN": 1.21, "HISS": 1.2, "r²SCAN": 0.16}, "its_width_at_0_K_eV": {"HSE06": 0.48, "DD-r²SCAN": 0.49, "HISS": 0.5}, "absorbed_light_that_frees_the_carrier_eV": {"HSE06": 2.68, "DD-r²SCAN": 3.19, "HISS": 3.28, "r²SCAN": 1.93}, "doubts_on_the_cross_section": "A point charge overstates the repulsion of so heavy or weakly screened a carrier.", "direct_multiphonon_cross_section_at_300_K_cm²": {"HSE06": 4e-24, "DD-r²SCAN": "under 1e-24", "HISS": "under 1e-24", "r²SCAN": 1.5e-22}, "in_HSE06": {"coupling_eV_per_u½Å": 0.011, "coupling_taken_at": "P_O(+4)", "Sommerfeld_factor_at_300_K": 6.2e-08, "coefficient_at_300_K_cm³_per_s": 2.6e-17, "cross_section_cm²": {"150 K": "under 1e-24", "450 K": 8.9e-23}, "its_activation_energy_near_300_K_eV": 0.21}}, "agreement_between_methods": {"the_level_lies": {"in the gap's lower half": "HSE06, DD-r²SCAN, HISS and r²SCAN"}, "the_lower_barrier_on_the_curves_is": {"the hole's": "HSE06, DD-r²SCAN, HISS and r²SCAN"}, "the_electron's_capture_is": {"inverted": "HSE06, DD-r²SCAN, HISS and r²SCAN"}, "the_hole's_capture_is": {"inverted": "HSE06, DD-r²SCAN, HISS and r²SCAN"}, "range_of_λ_among_the_hybrids_as_percent_of_its_mean": 8}, "atoms_in_HSE06": {"orbital_that_takes_the_carrier": "By Löwdin's projections at x = 0.5 and one k-point, which can make like atoms differ, it has 44% on P1 (mostly p), 9% on Hf4 (mostly d), 9% on Hf1 (mostly d), 8% on O1 (mostly p) and 6% on O2 (mostly p), and 2% on the half of the atoms that is furthest from the defect.", "bonds_and_near_distances_that_change_most_Å_from_+4_to_+3": ["Hf4–P1 2.774 → 2.653", "Hf1–P1 2.641 → 2.555", "Hf1–O7 2.157 → 2.239", "Hf5–O10 2.244 → 2.174", "O1–P1 1.567 → 1.630", "O2–P1 1.598 → 1.661"], "columns": "atom | place at x = 0, in Å from the defect's middle | move to x = 1, in Å | moments at x = 0 and 1, in μB | Bader charges likewise", "nearest_atoms": ["Hf1 | 0.99 -0.20 -1.50 | -0.04 -0.01 0.08 | 0.10 0.00 | 2.62 2.60", "P1 | -0.25 -0.41 0.82 | -0.06 0.10 -0.02 | 0.42 0.00 | 1.59 1.05", "O1 | 0.80 -1.05 1.78 | -0.03 0.05 0.01 | 0.09 0.00 | -1.50 -1.50", "O2 | -1.36 -1.56 0.84 | -0.05 0.00 -0.01 | 0.08 0.00 | -1.52 -1.50", "O3 | 1.36 -2.08 -0.94 | 0.01 -0.03 -0.01 | 0.02 0.00 | -1.33 -1.33", "O4 | 2.00 0.59 0.03 | 0.03 0.01 0.01 | 0.02 0.00 | -1.34 -1.34", "O5 | -0.53 1.11 -1.75 | -0.02 0.00 -0.04 | 0.01 0.00 | -1.39 -1.40", "O6 | 2.17 1.29 -2.46 | -0.01 -0.01 0.01 | 0.01 0.00 | -1.39 -1.39", "O7 | 1.69 -1.03 -3.37 | -0.01 0.00 -0.01 | 0.01 0.00 | -1.39 -1.40", "O8 | -1.30 3.26 0.74 | -0.02 0.03 -0.01 | 0.00 0.00 | -1.43 -1.43", "O9 | -0.84 -1.47 -1.99 | -0.02 -0.02 -0.01 | 0.01 0.00 | -1.39 -1.39", "Hf2 | -0.21 2.61 2.48 | -0.03 -0.04 -0.02 | 0.03 0.00 | 2.74 2.73", "O10 | -3.01 0.61 0.17 | -0.06 0.01 -0.03 | 0.01 0.00 | -1.37 -1.37", "Hf3 | -2.14 2.16 -0.82 | -0.01 -0.01 0.00 | 0.01 0.00 | 2.78 2.77", "Hf4 | -2.69 -0.06 2.09 | 0.07 0.01 -0.01 | 0.08 0.00 | 2.70 2.67", "Hf5 | -4.93 -0.46 -0.27 | 0.02 0.00 0.01 | 0.00 0.00 | 2.79 2.79"]}, "curves_in_HSE06": {"columns": "x | Q in u½Å | the cell's energy in eV above its own minimum, of P_O(+4) | of P_O(+3). Brackets mark a point that the curve leaves out, as one charge's electrons are changing their state there or before it, and a dash one that wasn't obtained.", "points": ["-1.92 | -4.80 | 2.603 | 5.689", "-1.41 | -3.54 | 1.403 | 3.940", "-0.93 | -2.34 | 0.604 | 2.537", "-0.46 | -1.14 | 0.143 | 1.443", "0.00 | 0.00 | 0.000 | 0.681", "0.25 | 0.63 | 0.042 | 0.383", "0.50 | 1.25 | 0.168 | 0.170", "0.75 | 1.88 | 0.375 | 0.042", "1.00 | 2.51 | 0.661 | 0.000", "1.45 | 3.65 | 1.376 | 0.139", "1.94 | 4.87 | 2.402 | 0.599", "2.44 | 6.13 | (3.550) | 1.398", "2.97 | 7.45 | – | 2.597"]}, "host_crystal": {"primitive_cell_Å": ["5.1136 0.0000 -0.0068", "0.0000 5.1816 0.0000", "-0.8647 0.0000 5.2237"], "supercell_matrix": [[-1, 2, -1], [1, 2, 1], [2, -1, -1]], "nearest_image_Å": 12.4, "means_over_directions_in_r²SCAN": {"optical_permittivity": 4.55, "static_permittivity": 17.6, "mean_longitudinal_optical_phonon_meV": 83}, "masses_of_one_band_and_valley_in_HSE06": {"electron": {"density_of_states": 1.6, "harmonic_mean": 1.3}, "hole": {"density_of_states": 3.1, "harmonic_mean": 2.7}}}, "notes_on_the_results": {"notes_with_values_in_HSE06_unless_they_name_another_method": ["In P_O(+4), P has left its site.", "In P_O(+3), P has left its site.", "In HISS the charge correction of P_O(+4) is large or fits poorly, so the level is less sure."]}, "run_times": ["HSE06 relaxation and search for lower electronic states in our DFT code, 3 runs (144 atoms): 28 to 36 s each on one H200.", "HSE06 in our DFT code: both charges' relaxations, the points of both curves, and the searches for lower electronic states (144 atoms): 203 s on one H200.", "HSE06 relaxation of the perfect supercell, and band edges in the primitive cell, in our DFT code (144 atoms): 19 s on one H200.", "HSE06 electron–phonon couplings with the band edges in our DFT code (144 atoms): 141 s on one H200.", "DD-r²SCAN in our DFT code: both charges' relaxations, the points of both curves, and the searches for lower electronic states (144 atoms): 261 s on one H200.", "DD-r²SCAN relaxation of the perfect supercell, and band edges in the primitive cell, in our DFT code (144 atoms): 17 s on one H200.", "HISS in our DFT code: both charges' relaxations, the points of both curves, and the searches for lower electronic states (144 atoms): 306 s on one H200.", "HISS relaxation of the perfect supercell, and band edges in the primitive cell, in our DFT code (144 atoms): 49 s on one H200.", "r²SCAN in our DFT code: both charges' relaxations, the points of both curves, and the searches for lower electronic states (144 atoms): 933 s on 32 vCPUs (AMD EPYC).", "r²SCAN relaxation of the perfect supercell, and band edges in the primitive cell, in our DFT code (144 atoms): 20 s on 32 vCPUs (AMD EPYC)."]}